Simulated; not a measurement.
{"formula": "RaMgS2", "space_group": "Pmmn", "property": "relaxed structure and formation energy", "method": {"name": "r²SCAN+rVV10", "program": "dft", "known_error": "On compounds with a large volume per atom in our tests, it missed measured formation enthalpies by 0.06 eV per atom and volumes by 1.7% on average."}, "notes": ["A learned potential took the relaxation's first steps, and DFT finished it. No distortion of lower symmetry was looked for, except any that an order of spins or orbitals brings, so the crystal may be unstable against one.", "The values with spin–orbit coupling rest on a further run, with no atom moved. All the others leave it out.", "The hull is built from a list of measured and predicted phases of these elements, in the same method. Most of those were relaxed by a learned potential and then loosely by DFT, which in a few left the potential's cell as it was.", "A label such as S1 counts that element's sites, in the structure's order.", "The formation energy is relative to bcc Ra, hcp Mg and orthorhombic S₈.", "Our list of phases has no other structure of this formula, so none was compared.", "Nearly all the compounds of Ra from which the hull is built are copies of like elements' compounds, so a missing competing phase is likelier than usual.", "Radium has no stable isotope, so this crystal is radioactive.", "The gap in r²SCAN+rVV10 is typically 20 to 30% too narrow, by our tests."], "structure": {"origin_choice": 2, "cell": {"a": 4.374, "b": 5.07, "c": 9.525}, "sites": [["Ra", "2a", 0.25, 0.25, 0.18], ["Mg", "2a", 0.25, 0.25, 0.5864], ["S", "2a", 0.25, 0.25, 0.8445], ["S", "2b", 0.25, 0.75, 0.5487]], "relaxed_in": "r²SCAN+rVV10", "before_relaxation": {"source": "a guess, made by putting other elements into another crystal's structure, with its cell estimated from like compounds, by learned potentials and a fit to DFT's volumes", "space_group": "Pmmn", "origin_choice": 2, "cell": {"a": 4.386, "b": 5.116, "c": 9.648}, "sites": [["Ra", "2a", 0.25, 0.25, 0.1743], ["Mg", "2a", 0.25, 0.25, 0.5812], ["S", "2a", 0.25, 0.25, 0.8433], ["S", "2b", 0.25, 0.75, 0.5512]]}}, "values": {"formation_energy_eV_per_atom": -1.998, "energy_above_hull_meV_per_atom": 3, "cohesive_energy_eV_per_atom": 4.41, "band_gap_eV": 2.83, "gap_is_direct": true, "least_direct_gap_eV": 2.83, "density_g_per_cm3": 4.94, "volume_Å3_per_atom": 26.41, "magnetic_order": "none", "formation_energy_with_spin_orbit_eV_per_atom": -1.997, "band_gap_with_spin_orbit_eV": 2.83, "least_direct_gap_with_spin_orbit_eV": 2.83, "dimensions_of_bonding": 3, "is_polar": false, "nearest_neighbours_Å": {"Mg–S": 2.46, "Ra–S": 3.2}, "neighbours": {"Ra": "7 S (1 at 3.20, 4 at 3.36 and 2 at 3.39 Å)", "Mg": "5 S (1 at 2.46, 2 at 2.54 and 2 at 2.56 Å) [MgS₅ trigonal bipyramid]", "S1": "1 Mg at 2.46 Å and 5 Ra (1 at 3.20 and 4 at 3.36 Å)", "S2": "4 Mg (2 at 2.54 and 2 at 2.56 Å) and 2 Ra at 3.39 Å"}, "shortest_distances_of_other_pairs_Å": {"Mg–Mg": 3.73, "Ra–Mg": 3.87}, "lowest_mixture_of_other_formulas": [{"formula": "Ra2MgS3", "space_group": "Pnma", "share_of_atoms": 0.75, "formation_energy_eV_per_atom": -2.102, "structure_is_by_analogy": true}, {"formula": "MgS", "space_group": "Fm-3m", "share_of_atoms": 0.25, "formation_energy_eV_per_atom": -1.699, "structure_is_from": "the Materials Project"}], "energy_above_that_mixture_meV_per_atom": 3}, "notes_on_the_results": {"notes": ["Through its 7 S, Ra shares faces with 2 Ra, edges with 6 Ra and 5 Mg, and corners with 4 Ra and 3 Mg. Through its 5 S, Mg shares edges with 5 Ra and 4 Mg, and corners with 3 Ra and 4 Mg (Mg–S–Mg 119 to 164°).", "The relaxed crystal is itself among the listed phases, one built by analogy with a form of BaMgS₂.", "No moments survive from a start with parallel spins.", "The band gap is direct, at Γ."]}, "run_times": {"relaxation_and_ground_state": ["The learned potential PET-MAD, first guess at the structure, which DFT may not use (8 atoms): 12 s on 4 vCPUs (Intel Xeon).", "r²SCAN+rVV10 single point, 3 runs (8 atoms): from 16 s (24 k-points) to 35 s (48 k-points, spin-polarised) on 4 vCPUs (Intel Xeon), summing to 70 s.", "r²SCAN+rVV10 relaxation (8 atoms, 48 k-points, 8 steps): 66 s on 4 vCPUs (Intel Xeon).", "r²SCAN+rVV10 single point with band energies (8 atoms, 48 k-points, bands at 86 k-points): 7 s on 16 vCPUs (Intel Xeon).", "r²SCAN+rVV10 single point with band energies, 2 runs (8 atoms, 48 k-points): 12 s (bands at 10 k-points) and 13 s (bands at 15 k-points) on 4 vCPUs (Intel Xeon).", "r²SCAN+rVV10+SOC single point with band energies (8 atoms, 24 k-points, bands at 12 k-points): 21 s on 16 vCPUs (Intel Xeon).", "Together these used 19 vCPU-minutes."]}}